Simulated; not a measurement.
{"formula": "NaW2O5(AsO4)", "space_group": "P2_12_12_1", "property": "point defect", "of": {"defect": "Pm on Na's site"}, "method": {"name": "DD-RSH-CAM supercell at one k-point, with the atoms held where r²SCAN left them after a search in PBEsol, and corrected for its size, with the 4f electrons of Pm held in the core, as many as Pm³⁺ has", "program": "VASP 6.6.1, with our DFT code for the band gap and the permittivities, and pydefect 0.10.1 for the correction", "known_error": "This sort of defect wasn't checked systematically, but donors' levels deeper than 0.1 eV were 0.4 eV from measured ones on average, and anion vacancies' 0.2 eV; any level at which the 4f shell of Pm gains or loses an electron is missing, and so is any charge that needs one."}, "notes": ["Charges from +2 to 0 were calculated, in a supercell of 104 atoms whose images lie 9.8 Å apart. There, at one mean-value k-point, away from Γ, VASP relaxed ten defect structures with PBEsol, and then, with r²SCAN, the best at each charge that the defect held. A relaxation stops, often at its first step in the second functional, once it is predicted to gain under 4 meV more in the first or 8 meV in the second, and that gain is counted. One that runs out of steps may have up to 50 meV left. The size correction (after Kumagai and Oba) uses a static permittivity of 14 to 114 by axis.", "The 4f electrons of Pm are held in the core, so any band edge, level or trapping that they would bring is left out.", "Only the nearest neighbours are listed, so longer bonds may be left out.", "The remaining notes are on the crystal's structure and ground state.", "The gap in r²SCAN is typically 20 to 30% too narrow, by our tests."], "caution": "Some of these results are doubtful; see the notes after them.", "values": {"host_band_gap_eV": 4.68, "stable_charges": [2, 1, 0], "further_charges_may_be_stable": true, "transition_levels": [{"charges": "+2/+1", "above_valence_band_eV": 3.82, "below_conduction_band_eV": 0.86}, {"charges": "+1/0", "above_valence_band_eV": null, "below_conduction_band_eV": null}]}, "structure": {"cell": {"a": 4.91, "b": 8.693, "c": 16.613}, "sites": [["Na", "4a", 0.18, 0.0179, 0.3908], ["W", "4a", 0.1116, 0.1091, 0.6547], ["W", "4a", 0.1389, 0.6178, 0.4567], ["As", "4a", 0.1308, 0.2292, 0.2293], ["O", "4a", 0.0131, 0.2709, 0.1381], ["O", "4a", 0.048, 0.7514, 0.8991], ["O", "4a", 0.1048, 0.649, 0.7457], ["O", "4a", 0.1048, 0.7521, 0.1965], ["O", "4a", 0.1295, 0.4466, 0.8708], ["O", "4a", 0.1356, 0.9726, 0.0822], ["O", "4a", 0.1542, 0.2028, 0.9781], ["O", "4a", 0.2195, 0.4987, 0.0285], ["O", "4a", 0.2206, 0.0453, 0.2437]], "relaxed_in": "r²SCAN", "starting_structure": "a calculated one from the Materials Project"}, "ground_state": {"method": "r²SCAN", "program": "our DFT code", "energy_above_hull_meV_per_atom": 0, "magnetic_order": "none"}, "notes_on_the_results": {"notes": ["VASP then ran DD-RSH-CAM on three of the defect's structures and on the perfect cell, with the atoms held. Those are the states that were stable in r²SCAN or might become so, and the hybrid hasn't tested any other charge. The valence-band top is the perfect cell's highest level, moved by r²SCAN's step from its k-point to the true top, and the gap of 4.7 eV is DD-RSH-CAM's by our DFT code. These values leave out spin–orbit coupling, which narrows the ground state's gap by 0.02 eV. DD-RSH-CAM's share of exact exchange falls from 100% at short range to 25% at long range, which is the inverse of the crystal's electronic permittivity, and is half way between at 0.4 Å. Where a band edge is made of d levels whose shell isn't full, DD-RSH-CAM's gap can be far too wide: by 1 to 3 eV in the monoxides from MnO to NiO (Liu et al., 2020, J. Phys.: Condens. Matter 32, 015502). In our tests it is 0.7 eV too wide in TiO₂, whose shell is empty, and in LiCoO₂, whose cobalt has no moment, it is 6.5 eV where HSE06 gives 4.2.", "As the Fermi level rises through the gap, the defect's charge goes from +2 to +1, then 0. (+2/+1) lies 3.82 eV above the valence-band top and 0.86 eV below the conduction-band bottom. (+1/0) isn't settled: at a charge of 0, a further electron may well be held like the one before it, but this method can't show by how much. It isn't known whether the defect can turn negative.", "Counting from the valence-band top, the study from r²SCAN's energies, in HSE06's gap of 3.2 eV, has (+2/+1) at 2.98 eV; (+1/0) not settled. That puts (+2/+1) 0.24 eV below HSE06's conduction-band bottom. That study's energy at a charge of +1 isn't plain r²SCAN's, whose self-interaction tends to spread a carrier. The trapped electron's energy is taken from its orbital, as calculated in the same structure without that carrier. Not all of that study's levels are settled.", "At a charge of +2, it has 7 O at 2.36 to 2.92 Å, where Na had 6 O at 2.38 to 2.86 Å, and lies 0.3 Å off the site. At a charge of +1, with one unpaired electron and 58% of the atoms' spin on four W, it has 7 O at 2.35 to 2.93 Å, where Na had 6 O at 2.38 to 2.86 Å, and lies 0.3 Å off the site.", "At a charge of +1, DD-RSH-CAM leaves a force of 0.7 eV/Å, net of any in the perfect cell, on an atom, so that state might gain up to some tenths of an eV by relaxing."]}, "run_times": {"this_property": ["Our DFT code, r²SCAN DFPT permittivity and Born charges with their ground state (52 atoms, 30 k-points, further k-points of its own for the field's response): 5.0 min on 16 vCPUs (Intel Xeon).", "Our DFT code, RPA@r²SCAN dielectric matrix at one q-point with its ground state (52 atoms, 2 k-points, 2,958 empty bands, 100 eV screening cutoff): 2.5 min on 16 vCPUs (AMD EPYC).", "Our DFT code, DD-RSH-CAM single point (52 atoms, 18 k-points): 9.7 min on 32 vCPUs (AMD EPYC).", "Our DFT code, r²SCAN single point (52 atoms, 12 k-points): 44 s on 4 vCPUs (AMD EPYC).", "Our DFT code, HSE06 single point (52 atoms, 18 k-points): 5.4 min on 32 vCPUs (AMD EPYC).", "Our DFT code, r²SCAN single point with band energies (52 atoms, 30 k-points, bands at 4 k-points): 25 s on 16 vCPUs (AMD EPYC).", "Our DFT code, r²SCAN DFPT Γ-point phonons, permittivity and Born charges with their ground state (52 atoms, 30 k-points, further k-points of its own for the field's response): 9.4 min on 16 vCPUs (AMD EPYC).", "pydefect, finite-size charge corrections, 14 runs: 2 to 4 s each on 4 vCPUs, summing to 44 s.", "Its runs, timed or not, include those on the perfect crystal, and the semilocal search for the defect's structures."]}}